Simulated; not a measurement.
{"formula": "Gd3ZnAlS7", "space_group": "P6_3", "property": "electronic permittivity and Born charges", "method": {"name": "HSE06 perturbation theory, with the ions held, on the structure from r²SCAN, in its magnetic order and averaged over that order's domains", "program": "dft", "known_error": "In our tests of HSE06 on 15 magnetic insulators, beside four in which it gave no value or didn't finish, the electronic permittivity was typically 6% from the measured one, and no crystal's mean error was much over 10%, except in two compounds of Eu, whose values were 20 and 51% too high."}, "notes": ["The indices and the reflectance, at normal incidence, hold well below the gap and above the vibrations, and the polarisability is by Clausius and Mossotti's relation. A single permittivity is a mean over directions, and the single index and the reflectance follow from the mean electronic permittivity. The principal indices are listed lowest first, and the birefringence is their spread.", "Tensors have x along a and y in the plane of a and b, and a Born tensor is that of the atom at its site's listed position, with a row for each direction of the field. An element's sites are numbered in the structure's order.", "The structure's stability wasn't tested in HSE06.", "The remaining notes are on the crystal's structure and ground state.", "The gap in r²SCAN is typically 20 to 30% too narrow, by our tests.", "r²SCAN can choose the wrong magnetic order, or give one to a crystal that really has none."], "caution": "The crystal's structure or ground state is in some doubt; see the notes after the results.", "values": {"electronic_permittivity": 6.06, "refractive_index": 2.46, "principal_refractive_indices": [2.427, 2.48, 2.48], "birefringence": 0.054, "reflectance_below_the_gap": 0.178, "electronic_polarisability_Å3_per_formula_unit": 38.6, "electronic_permittivity_tensor": [[6.15, 0, 0], [0, 6.15, 0], [0, 0, 5.89]], "born_charges_e": [{"site": "Gd", "mean": 3.99, "tensor": [[3.6, -0.06, 0.16], [0.02, 4.63, 0.48], [0.17, 0.07, 3.75]]}, {"site": "Zn", "mean": 1.66, "tensor": [[1.88, 0, 0], [0, 1.88, 0], [0, 0, 1.23]]}, {"site": "Al", "mean": 2.63, "tensor": [[2.42, 0.05, 0], [-0.05, 2.42, 0], [0, 0, 3.05]]}, {"site": "S1", "mean": -2.34, "tensor": [[-2.17, -0.03, 0], [0.03, -2.17, 0], [0, 0, -2.67]]}, {"site": "S2", "mean": -2.31, "tensor": [[-2.5, 0.21, 0.22], [0.21, -2.37, -0.12], [0.37, -0.12, -2.05]]}, {"site": "S3", "mean": -2.34, "tensor": [[-2.68, -0.05, 0.13], [-0.13, -2.11, -0.37], [0.08, -0.23, -2.24]]}]}, "structure": {"cell": {"a": 9.785, "c": 6.21}, "sites": [["Gd", "6c", 0.1524, 0.3792, 0], ["Zn", "2a", 0, 0, 0.1602], ["Al", "2b", "1/3", "2/3", 0.4224], ["S", "2b", "1/3", "2/3", 0.7843], ["S", "6c", 0.0948, 0.572, 0.2686], ["S", "6c", 0.1099, 0.2561, 0.5795]], "relaxed_in": "r²SCAN", "starting_structure": "a calculated one from the Materials Project"}, "ground_state": {"method": "r²SCAN", "program": "dft", "energy_above_hull_meV_per_atom": 41, "magnetic_order": "antiferromagnetic", "kind_of_order_is_decided_in_this_method": false}, "notes_on_the_results": {"notes": ["The remaining notes are on the crystal's structure and ground state.", "The crystal's relaxation moved far from the starting structure.", "The magnetic order is undecided, since the lowest states are too close to rank with confidence."]}, "run_times": {"this_property": ["HSE06 single point (24 atoms, 12 k-points, spin-polarised): 64 s on 16 vCPUs (AMD EPYC).", "HSE06 DFPT permittivity and Born charges with their ground state (24 atoms, 12 k-points, further k-points of its own for the field's response, spin-polarised): 24 min on 32 vCPUs (Intel Xeon).", "Together these used 13 vCPU-hours."]}}